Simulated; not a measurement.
{"formula": "MgMnPd2", "space_group": "P4/mmm", "property": "relaxed structure and formation energy", "method": {"name": "r²SCAN", "program": "dft", "known_error": "On magnetic metals in our tests, it missed measured formation enthalpies by 0.08 eV per atom and volumes by 2% on average. Its competing phases and elements may have used any of our builds. Put on one zero, their energies agreed within 0.13 meV per atom in nine of ten, but about one magnetic run in fifty ended in another state."}, "notes": ["A learned potential took the relaxation's first steps, and DFT finished it. No distortion of lower symmetry was looked for, except any that an order of spins or orbitals brings, so the crystal may be unstable against one.", "The hull is built from a list of measured and predicted phases of these elements, in the same method. Most of those were relaxed by a learned potential and then loosely by DFT, which in a few left the potential's cell as it was.", "In our tests the cohesive energies of 22 transition metals missed by 0.4 eV per atom on average, and a compound carries its elements' errors in proportion.", "The states at the Fermi level are averaged over about 0.1 eV.", "The formation energy is relative to hcp Mg, antiferromagnetic δ-Mn (lower in r²SCAN than its usual form) and fcc Pd (ferromagnetic in r²SCAN, unlike the real metal; the moments lower that metal by about 10 meV per Pd atom).", "r²SCAN can give a metal moments that are too large, or that the real one lacks, and can choose the wrong order."], "values": {"formation_energy_eV_per_atom": -0.597, "energy_above_hull_meV_per_atom": 34, "cohesive_energy_eV_per_atom": 3.88, "band_gap_eV": 0.0, "states_at_fermi_level_per_eV_per_atom": 0.28, "unenhanced_sommerfeld_coefficient_mJ_per_K2_per_mol_of_atoms": 0.66, "density_g_per_cm3": 7.92, "volume_Å3_per_atom": 15.31, "magnetic_order": "ferromagnetic", "kind_of_order_is_decided_in_this_method": true, "net_moment_μB_per_formula_unit": 4.67, "dimensions_of_bonding": 3, "is_polar": false, "nearest_neighbours_Å": {"Mg–Pd": 2.72, "Mn–Pd": 2.72}, "neighbours": {"Mg": "8 Pd at 2.72 Å and 4 Mn at 2.99 Å", "Mn": "8 Pd at 2.72 Å and 4 Mg at 2.99 Å", "Pd": "4 Mg at 2.72 Å, 4 Mn at 2.72 Å and 4 Pd at 2.99 Å"}, "shortest_distances_of_other_pairs_Å": {"Mg–Mg": 3.43, "Mn–Mn": 3.43}, "lowest_mixture_of_other_formulas": [{"formula": "MgPd", "space_group": "Pm-3m", "share_of_atoms": 0.5, "formation_energy_eV_per_atom": -0.717, "structure_is_from": "the Materials Project"}, {"formula": "MnPd", "space_group": "P4/mmm", "share_of_atoms": 0.5, "formation_energy_eV_per_atom": -0.544, "structure_is_from": "the Materials Project"}], "energy_above_that_mixture_meV_per_atom": 34}, "structure": {"cell": {"a": 4.228, "c": 3.426}, "sites": [["Mg", "1a", 0, 0, 0], ["Mn", "1c", 0.5, 0.5, 0], ["Pd", "2e", 0, 0.5, 0.5]], "relaxed_in": "r²SCAN", "before_relaxation": {"source": "a calculated one from the Open Quantum Materials Database", "space_group": "P4/mmm", "cell": {"a": 4.228, "c": 3.464}, "sites": [["Mg", "1a", 0, 0, 0], ["Mn", "1c", 0.5, 0.5, 0], ["Pd", "2e", 0, 0.5, 0.5]]}}, "notes_on_the_results": {"notes": ["Another structure of this formula, one from the Materials Project in space group Fm-3m, lies 7 meV per atom above the crystal."]}, "run_times": {"relaxation_and_ground_state": ["The learned potential PET-OMat, first guess at the structure, which DFT may not use (4 atoms): 11 s on 4 vCPUs (AMD EPYC).", "r²SCAN single point, 13 runs (spin-polarised): from 5 s (4 atoms, 144 k-points) to 25 s (16 atoms, 196 k-points, light settings) on 4 vCPUs (AMD EPYC), summing to 1.8 min.", "r²SCAN single point, 5 runs (spin-polarised): from 12 s (16 atoms, 256 k-points, light settings) to 83 s (16 atoms, 832 k-points) on 16 vCPUs, summing to 2.8 min.", "r²SCAN relaxation (4 atoms, 588 k-points, spin-polarised, 4 steps): 7 s on 4 vCPUs (AMD EPYC).", "r²SCAN relaxation, 2 runs (spin-polarised): 29 s (4 atoms, 3,328 k-points, 5 steps) and 51 s (16 atoms, 832 k-points, 4 steps) on 16 vCPUs.", "r²SCAN single point with band energies (4 atoms, 3,328 k-points, bands at 312 k-points, spin-polarised): 14 s on 16 vCPUs (Intel Xeon).", "Together these used 78 vCPU-minutes."]}}